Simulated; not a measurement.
{"formula": "KSrCoH6", "space_group": "F-43m", "property": "effective masses", "method": {"name": "r²SCAN without spin–orbit coupling or phonons, as the bare bands' conductivity masses, averaged over each edge's carriers at 300 K", "program": "The DFT code and BoltzTraP2 26.3.1"}, "notes": ["The distance to the next band is the least at one k-point, among the states within 0.1 eV of the edge.", "Spin–orbit coupling splits a degenerate valence top, and in our tests on nine cubic crystals made the holes' density-of-states mass 1.8 times lighter.", "Values are capped at 50 mₑ. A heavier mass is only rough, and the interpolation's noise can make it far too light.", "The remaining notes are on the crystal's structure and ground state.", "The gap in r²SCAN is typically 20 to 30% too narrow, by our tests."], "caution": "Some of these results are doubtful; see the notes after them.", "values": {"electron_mass_mₑ": 0.89, "electron_density_of_states_mass_mₑ": 1.8, "effective_density_of_conduction_states_at_300_K_per_cm3": 6.3e+19, "conduction_bottom_at": "X", "distance_to_the_next_conduction_band_eV": 2.28, "hole_mass_mₑ": "over 50", "hole_density_of_states_mass_mₑ": "over 50", "valence_top_at": "Γ", "distance_to_the_next_valence_band_eV": 0.0}, "structure": {"cell": {"a": 7.536}, "sites": [["K", "4a", 0, 0, 0], ["Sr", "4b", 0.5, 0.5, 0.5], ["Co", "4c", 0.25, 0.25, 0.25], ["H", "24g", 0.0448, 0.25, 0.25]], "relaxed_in": "r²SCAN", "starting_structure": "a calculated one, made by putting other elements into a structure from the Materials Project or the Crystallography Open Database and relaxing it with the learned potential PET-OMat"}, "ground_state": {"method": "r²SCAN", "program": "dft", "energy_above_hull_meV_per_atom": 0, "magnetic_order": "none"}, "notes_on_the_results": {"notes": ["Holes, whose edge lies at Γ: 150 mₑ in all directions. Their density-of-states mass, with all bands and valleys, is 87 mₑ. Three bands meet at the edge, to within 5 meV.", "The gap of these bands, 2.40 eV, is well under HSE06's with spin–orbit coupling, 4.31, but HSE06 can overstate the gaps of such compounds, so either may be the nearer."], "on_the_method": {"known_error": "We have no test on bands as narrow as its holes', whose masses depend strongly on the functional, and whose real carriers often hop as small polarons."}}, "run_times": {"this_property": ["r²SCAN single point with band energies, 3 runs (9 atoms, 5×5×5 k-mesh): from 7 s (bands at 29 k-points) to 14 s (bands at 67 k-points) on 4 vCPUs (AMD EPYC), summing to 32 s.", "r²SCAN single point with band energies, 2 runs (9 atoms, 5×5×5 k-mesh, bands at 320 k-points): 6 to 7 s each on 16 vCPUs (AMD EPYC).", "BoltzTraP2, band interpolation and Boltzmann transport (9 atoms, 4 bands, 140 irreducible k-points): 8 s on 4 vCPUs (AMD EPYC).", "Together these used 6.1 vCPU-minutes."]}}